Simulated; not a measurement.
{"material": "amorphous Al₆₇Si₂₅Sr₈ oxide", "family": "silicate glasses and oxynitrides", "design": {"base": "Al", "second": "Si", "second_percent": 25, "third": "Sr", "third_percent": 8, "fourth": null, "fourth_percent": 0, "nitrogen": 0}, "nominal_atomic_percent": {"Al": 25.92, "O": 61.32, "Si": 9.67, "Sr": 3.09}, "method": "One cell of this glass, which learned potentials quenched from the melt and DFT then relaxed. One cell's values scatter about the glass's. Springs kept the hot anions from pairing. So fast a quench leaves more disorder than a real glass has, and the composition may really crystallise or unmix. VASP then calculated the cells in r²SCAN+rVV10 at one k-point, without spin. A cell counts as relaxed if no force is over 0.15 eV/Å. A learned potential proposes how the ions follow a strain or a field, and directions in which it slides are pinned. That can leave one cell's modulus a fifth too high. The moduli are Voigt's averages, an upper bound. Neighbours are counted within 1.32 times the cation's usual distance to its three nearest anions, and their means are over the cations. The mean bond length averages each kind of bond's median. The formation energy is from the elements' crystals and molecules, whose runs had their own cutoff and k-meshes, with no correction. The electrons' responses are plain r²SCAN's. The spectrum is of independent electrons on a finer mesh, with the empty bands raised by HSE06's shift. Tauc's line is fitted where α is 30,000 to 200,000 per cm, and no gap is given where it ends well below the cells' lowest transitions. The index is at 633 nm, from ε∞ in a finite field, with that spectrum's dispersion.", "check_against_measurements": {"summary": "Against measurements on dense films and bulk glasses of oxides and oxynitrides, this method's mean error, and its root-mean-square error in a change, were: density 1% low and 5% (45 cases); Young's modulus 18% low and 21% (29 cases); index 1% high and 3% (34 cases); dielectric constant κ 3% low and 37% (76 cases); Tauc gap 13% low and 23% (31 cases, and 1 with no value). Over amorphous materials of all sorts, they were 1% high and 2% for 50 bond lengths, and 1% high and 13% for 53 coordination numbers. No formation energy or thermal conductivity was compared.", "properties": {"density": {"bar": "met", "least_change_taken_as_resolved": "12%"}, "Young's modulus": {"bar": "missed, with an error in a change of 21% (23% among films), against a bar of 11% and 64% for predicting no change", "least_change_taken_as_resolved": "26%"}, "refractive index": {"bar": "missed, with an error in a change of 4.1% among films, against a bar of 3.5% and 19% for predicting no change", "least_change_taken_as_resolved": "7%"}, "dielectric constant κ": {"bar": "missed, with an error in a change of 37% (45% among films), against a bar of 15% and 90% for predicting no change", "least_change_taken_as_resolved": "57%"}, "Tauc gap": {"bar": "missed, with an error in a change of 23%, against a bar of 9% and 39% for predicting no change", "least_change_taken_as_resolved": "26%"}, "mean bond length": {"bar": "missed, with an error in a change of 2.7% among films, against a bar of 2% and 22% for predicting no change", "least_change_taken_as_resolved": "4%"}, "mean coordination number": {"bar": "missed, with an error in a change of 13% (15% among films), against a bar of 10% and 69% for predicting no change", "least_change_taken_as_resolved": "17%"}}}, "atoms_in_the_cell": {"Al": 26, "O": 61, "Si": 9, "Sr": 4}, "density_g_per_cm3": 3.025, "youngs_modulus_gpa": 101.056, "mean_coordination": 4.538, "mean_bond_length_angstrom": 1.905, "formation_energy_ev_per_atom": -3.15, "bulk_modulus_gpa": 71.971, "shear_modulus_gpa": 39.912, "failures": [], "structure_from_the_learned_potential": {"cubic_cell_side_angstrom": 10.797, "positions_angstrom": {"Al": [[5.202, 3.892, 6.369], [0.63, 2.247, 5.118], [7.034, 7.252, 2.785], [9.643, 6.843, 6.218], [4.962, 4.792, 2.093], [9.871, 1.363, 7.681], [10.285, 4.351, 7.286], [10.167, 0.477, 0.167], [3.236, 6.856, 3.558], [1.7, 4.151, 2.803], [7.587, 10.563, 2.339], [0.155, 3.356, 9.67], [2.838, 4.062, 8.332], [4.067, 6.563, 7.822], [5.155, 3.098, 10.311], [1.314, 0.5, 8.829], [4.022, 1.026, 9.019], [1.499, 6.764, 8.067], [0.259, 10.712, 2.95], [9.109, 8.451, 1.669], [7.162, 7.236, 8.132], [7.84, 4.125, 5.273], [1.859, 1.979, 0.817], [8.645, 1.414, 4.07], [7.961, 4.511, 9.893], [9.715, 5.551, 2.89]], "O": [[0.309, 0.179, 7.438], [0.453, 5.239, 2.194], [0.531, 0.874, 1.44], [8.385, 7.705, 7.022], [8.271, 1.959, 2.403], [4.307, 10.785, 5.595], [10.409, 1.074, 4.14], [1.103, 3.443, 0.251], [4.262, 2.585, 5.755], [2.604, 5.667, 8.946], [4.014, 4.844, 7.183], [6.144, 4.923, 5.194], [6.685, 3.445, 7.144], [1.881, 10.103, 3.292], [6.485, 8.863, 8.527], [6.042, 3.439, 2.543], [9.035, 10.443, 1.22], [3.958, 2.938, 9.041], [8.662, 6.769, 2.177], [1.658, 7.463, 4.003], [3.995, 10.008, 8.956], [2.083, 1.283, 5.26], [1.124, 3.627, 8.197], [6.877, 7.43, 4.557], [1.698, 8.792, 0.924], [0.324, 10.145, 9.956], [1.227, 7.76, 9.425], [2.352, 1.125, 10.103], [8.968, 5.036, 6.239], [5.608, 1.147, 8.045], [7.874, 10.667, 4.061], [4.286, 6.821, 4.895], [1.004, 3.709, 4.338], [3.631, 8.136, 2.404], [10.333, 8.957, 3.045], [7.342, 5.969, 9.274], [8.154, 1.244, 7.844], [8.083, 4.137, 0.827], [5.72, 6.291, 2.302], [10.361, 1.636, 9.53], [10.01, 8.06, 0.268], [8.409, 4.394, 3.438], [9.974, 6.549, 4.365], [10.697, 8.405, 5.713], [2.622, 2.671, 2.227], [6.013, 0.406, 1.992], [2.816, 1.026, 7.648], [6.827, 3.019, 9.592], [5.732, 6.839, 6.975], [4.948, 1.313, 10.664], [0.15, 6.038, 7.246], [3.575, 10.637, 1.508], [5.496, 9.405, 0.114], [7.822, 2.426, 5.13], [4.632, 4.432, 0.43], [7.406, 8.827, 2.103], [4.525, 7.412, 9.356], [2.752, 7.486, 7.111], [9.512, 4.142, 9.004], [10.329, 2.649, 6.533], [3.251, 5.242, 2.751]], "Si": [[3.442, 1.232, 6.143], [0.569, 8.643, 10.533], [5.785, 6.562, 5.338], [0.128, 7.872, 4.213], [2.684, 9.382, 2.083], [5.108, 8.931, 9.38], [6.843, 2.163, 8.119], [7.665, 3.465, 2.232], [5.046, 10.774, 0.802]], "Sr": [[2.094, 9.451, 5.98], [3.037, 6.481, 0.321], [4.397, 1.581, 3.428], [6.774, 10.029, 6.286]]}}, "structure_relaxed_by_dft": {"cubic_cell_side_angstrom": 10.778, "positions_angstrom": {"Al": [[5.187, 3.89, 6.356], [0.659, 2.233, 5.152], [7.022, 7.269, 2.792], [9.613, 6.829, 6.195], [4.96, 4.793, 2.092], [9.865, 1.349, 7.703], [10.267, 4.336, 7.239], [10.15, 0.493, 0.144], [3.239, 6.852, 3.55], [1.721, 4.142, 2.892], [7.589, 10.588, 2.337], [0.157, 3.354, 9.619], [2.825, 4.045, 8.284], [4.048, 6.556, 7.823], [5.154, 3.108, 10.285], [1.417, 0.4, 8.786], [4.025, 1.035, 9.027], [1.48, 6.755, 8.026], [0.269, 10.723, 2.927], [9.074, 8.464, 1.659], [7.139, 7.226, 8.134], [7.798, 4.115, 5.268], [1.848, 2.02, 0.799], [8.652, 1.422, 4.09], [7.956, 4.497, 9.866], [9.674, 5.538, 2.88]], "O": [[0.33, 0.176, 7.443], [0.443, 5.162, 2.235], [0.532, 0.901, 1.417], [8.364, 7.69, 7.02], [8.249, 1.932, 2.406], [4.34, 10.737, 5.569], [10.419, 1.113, 4.12], [1.164, 3.498, 0.177], [4.265, 2.564, 5.761], [2.584, 5.65, 8.898], [3.989, 4.848, 7.14], [6.121, 4.93, 5.187], [6.67, 3.435, 7.125], [1.881, 10.091, 3.268], [6.435, 8.842, 8.512], [6.022, 3.426, 2.536], [9.019, 10.434, 1.195], [3.97, 2.946, 9.0], [8.642, 6.774, 2.176], [1.646, 7.444, 3.971], [3.94, 9.991, 9.02], [2.098, 1.24, 5.261], [1.115, 3.608, 8.129], [6.873, 7.443, 4.568], [1.678, 8.747, 0.918], [0.354, 10.136, 9.934], [1.188, 7.709, 9.406], [2.348, 1.155, 10.074], [8.938, 5.026, 6.211], [5.594, 1.124, 8.043], [7.918, 10.641, 4.061], [4.274, 6.861, 4.897], [1.108, 3.725, 4.463], [3.628, 8.117, 2.387], [10.317, 8.961, 3.019], [7.307, 5.954, 9.272], [8.142, 1.229, 7.814], [8.075, 4.114, 0.823], [5.724, 6.277, 2.341], [10.264, 1.664, 9.542], [9.962, 8.054, 0.253], [8.385, 4.377, 3.437], [9.944, 6.54, 4.35], [10.672, 8.4, 5.689], [2.582, 2.671, 2.245], [5.995, 0.415, 2.021], [2.845, 0.98, 7.637], [6.826, 3.009, 9.567], [5.715, 6.829, 6.979], [4.95, 1.333, 10.658], [0.147, 6.026, 7.196], [3.562, 10.615, 1.476], [5.532, 9.405, 0.121], [7.755, 2.419, 5.102], [4.616, 4.434, 0.431], [7.387, 8.844, 2.123], [4.477, 7.388, 9.375], [2.745, 7.506, 7.112], [9.496, 4.152, 8.961], [10.282, 2.62, 6.512], [3.261, 5.224, 2.776]], "Si": [[3.468, 1.196, 6.135], [0.55, 8.622, 10.503], [5.77, 6.571, 5.339], [0.113, 7.867, 4.185], [2.677, 9.36, 2.054], [5.074, 8.904, 9.395], [6.831, 2.143, 8.097], [7.647, 3.444, 2.23], [5.051, 10.765, 0.809]], "Sr": [[2.133, 9.402, 5.874], [2.896, 6.36, 0.329], [4.368, 1.57, 3.426], [6.818, 9.961, 6.247]]}}, "run_times": ["melt and quench on the learned potential PET-MAD-S 1.6 (with VASP's single points, to correct its pressure), 6 runs (98 to 101 atoms): 5,536 to 7,536 s each on 4 vCPUs (AMD EPYC).", "r²SCAN+rVV10 relaxation in VASP, 6 runs (98 to 101 atoms): 300 to 922 s each on 16 vCPUs (AMD EPYC).", "r²SCAN response to a field in VASP, 4 runs (98 to 101 atoms): 834 to 2,127 s each on 16 vCPUs (AMD EPYC).", "r²SCAN+rVV10 force constants in VASP, 4 runs (98 to 101 atoms): 456 to 919 s each on 16 vCPUs (AMD EPYC, Intel Xeon).", "r²SCAN+rVV10 elastic constants in VASP, 6 runs (98 to 101 atoms): 805 to 1,808 s each on 16 vCPUs (AMD EPYC).", "HSE06 levels in VASP, 4 runs (98 to 101 atoms): 136 to 271 s each on 16 vCPUs (AMD EPYC).", "r²SCAN optical spectrum in VASP, 4 runs (98 to 101 atoms): 567 to 801 s each on 16 vCPUs (AMD EPYC)."]}